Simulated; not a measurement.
{"formula": "SrS", "space_group": "Fm-3m", "property": "the optical frequencies, with the atoms that move in each", "method": {"name": "lattice dynamics at Γ, starting from the crystal as relaxed in rev-vdW-DF2", "program": "VASP 6.6.1", "run_in": "rev-vdW-DF2", "as_run": ["VASP calculated the vibrations at Γ from displacements in rev-vdW-DF2, for the relaxed crystal."], "in_general": "The harmonic frequencies at the zone centre of the primitive cell are calculated in the ground state's own method and magnetic order, for a metal or an insulator. They leave out the longitudinal shift, anharmonicity and the rest of the zone, so they can't show that a crystal is stable. Against 15 or more crystals' measurements, r²SCAN's and HSE06's highest frequency was typically 2 or 3% off, more if soft. Our DFT code gives the force constants, or VASP the forces on displaced atoms, from which our own scripts take them. The scripts impose the crystal's symmetry and the acoustic sum rule, and find the modes."}, "notes": ["VASP calculated the vibrations at Γ from displacements in rev-vdW-DF2, for the relaxed crystal."], "structure": {"cell": {"a": 6.008}, "sites": [["Sr", "4a", 0, 0, 0], ["S", "4b", 0.5, 0.5, 0.5]], "relaxed_in": "rev-vdW-DF2", "starting_structure": "a measured one from the Crystallography Open Database"}, "values": {"lowest_optical_vibration_at_Γ_in_cm⁻¹": 186, "highest_vibration_at_Γ_without_the_longitudinal_shift_in_cm⁻¹": 186}, "notes_on_the_results": {"notes": ["Optical vibrations at Γ in cm⁻¹: 186 (×3). Its kinetic energy is 73% S and 27% Sr. In a polar crystal these are the transverse frequencies.", "Each element's frequency in cm⁻¹, if one of its atoms moved in every primitive cell, all in step, with the other atoms held, as a root mean square over sites and directions: Sr 96 and S 159. The root mean square of all the frequencies at Γ, with the three acoustic ones as zero, is 132 cm⁻¹."]}, "run_times": {"this_calculation": ["VASP, rev-vdW-DF2 forces in one displaced cell for Γ phonons, 2 runs (2 atoms, 7×7×7 k-mesh): 20 to 29 s each on 16 vCPUs (AMD EPYC)."]}}